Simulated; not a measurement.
{"material": "amorphous Sn₅₈Al₂₃In₁₉ oxide", "nominal_atomic_percent": {"Al": 8.24, "In": 6.81, "O": 64.16, "Sn": 20.79}, "how_its_cells_were_made": "The learned potential PET-MAD-S 1.6 cooled 6 melts of about 101 atoms (starting temperature 3500 to 3600 K) at 76 to 80 K/ps, with its pressure corrected to DFT's, to 45% of their starting temperature, and then to 300 K in a few ps. VASP, in r²SCAN+rVV10 without spin, then relaxed each glass's atoms and volume at 0 K. Springs kept the hot anions from pairing. So fast a quench leaves more disorder than a real glass has, and the composition may really crystallise or unmix.", "cell": "Number 3 of 6. One cell's values scatter about the glass's.", "atoms_in_the_cell": {"Al": 8, "In": 8, "O": 66, "Sn": 21}, "structure": {"method": "A learned potential's quench, last relaxed in r²SCAN+rVV10 by our DFT code.", "cubic_cell_side_angstrom": 10.743, "positions_angstrom": {"Al": [[3.94, 5.09, 5.31], [2.27, 7.17, 3.7], [7.01, 0.47, 6.39], [4.1, 8.53, 10.54], [5.52, 7.25, 4.43], [4.01, 2.86, 7.39], [8.93, 0.68, 9.16], [6.29, 4.61, 2.84]], "In": [[3.27, 5.57, 8.82], [7.0, 1.57, 1.43], [7.04, 9.4, 0.06], [10.27, 0.02, 6.4], [4.29, 9.78, 2.57], [3.8, 0.65, 9.79], [9.14, 4.41, 10.05], [9.49, 2.27, 3.6]], "O": [[8.39, 2.58, 8.76], [2.88, 1.24, 7.83], [10.4, 4.47, 4.59], [8.2, 9.03, 5.05], [5.17, 9.51, 9.42], [5.5, 7.11, 6.19], [1.11, 0.26, 1.69], [1.69, 5.93, 2.52], [7.85, 3.76, 3.73], [1.85, 6.46, 7.5], [1.58, 10.58, 5.79], [2.33, 2.09, 10.3], [5.34, 7.73, 0.73], [4.99, 2.03, 0.3], [2.43, 8.82, 3.13], [4.19, 2.09, 5.79], [2.33, 5.03, 10.67], [5.47, 10.33, 6.69], [10.71, 3.71, 7.15], [0.3, 7.62, 9.59], [1.08, 7.17, 4.99], [6.75, 6.16, 3.9], [4.96, 5.02, 1.64], [7.72, 4.72, 6.32], [5.15, 4.3, 4.37], [10.53, 8.7, 7.14], [3.56, 9.96, 0.64], [10.1, 5.71, 0.69], [9.53, 6.51, 6.01], [3.84, 6.62, 4.33], [5.69, 8.81, 3.77], [4.77, 4.42, 9.9], [0.17, 3.35, 10.03], [10.52, 1.12, 8.14], [10.48, 3.35, 2.07], [9.42, 6.88, 3.4], [7.84, 7.38, 10.38], [1.6, 10.02, 9.44], [7.32, 0.69, 10.14], [9.19, 9.54, 9.67], [10.06, 0.88, 10.72], [3.53, 0.29, 4.07], [6.15, 10.43, 1.81], [0.89, 1.96, 3.98], [7.03, 4.88, 9.19], [6.66, 0.58, 4.62], [6.86, 2.28, 6.44], [3.35, 9.0, 7.26], [0.17, 8.17, 1.34], [5.1, 6.79, 8.78], [7.41, 5.62, 1.54], [2.24, 4.58, 5.14], [10.45, 9.97, 4.22], [5.84, 2.71, 2.7], [4.66, 4.66, 6.96], [8.52, 0.77, 2.63], [2.57, 3.76, 7.95], [8.28, 0.06, 7.5], [5.14, 2.0, 8.43], [7.34, 7.74, 7.76], [2.79, 7.53, 9.95], [8.23, 8.9, 1.8], [7.6, 3.31, 0.41], [2.43, 3.0, 2.05], [9.45, 5.74, 8.47], [9.29, 1.69, 5.57]], "Sn": [[1.51, 10.74, 3.7], [8.54, 5.46, 4.54], [8.87, 7.06, 1.48], [9.17, 7.69, 8.67], [8.77, 3.06, 6.88], [1.18, 6.54, 0.52], [6.05, 5.97, 0.06], [0.21, 9.8, 0.15], [10.03, 8.15, 4.93], [5.37, 8.56, 7.64], [5.85, 2.45, 4.66], [1.16, 2.49, 8.5], [3.75, 3.65, 0.73], [7.46, 9.89, 3.4], [6.47, 5.8, 7.47], [0.73, 2.12, 0.84], [6.43, 2.8, 9.61], [3.5, 0.15, 6.18], [1.27, 3.96, 3.39], [1.62, 8.4, 8.22], [0.6, 5.45, 6.25]]}}, "density": {"method": "The volume that VASP's r²SCAN+rVV10 gave after the learned potential's quench.", "known_error": "It was 4% from the measured density (root mean square) in 45 oxide glasses and dense films.", "g_per_cm3": 6.27}, "thermal_conductivity": {"method": "Calculated by the harmonic theory of Allen and Feldman, in r²SCAN+rVV10 without spin, by our plane-wave PAW DFT code. That relaxed the cell's atoms again at its volume, to 0.003 eV/Å, and found its force constants by perturbation theory, at 500 eV and Γ. They were interpolated to 4×4×4 wavevectors, with the long-ranged forces of the Born charges. A mode's diffusivity sums its couplings to the others by the heat flux, and we gave that sum's delta function a Gaussian's standard deviation of 1.2 meV, which is four spacings of the lower half of the modes. The modes have Bose–Einstein statistics, and the structure is frozen at every temperature. Anharmonicity, the long free paths of sound waves, any electrons' heat and a film's interfaces are left out.", "known_error": "It usually reads low, and it failed its check on films. For about 55 bulk oxide glasses at room temperature, it gave a median 0.8 of the measured value, and 0.65 to 1.1 for eight in ten. About a quarter of those were measured as diffusivities, which we multiplied by our own heat capacities. For 19 oxide and nitride films the median was 0.8 too, but that range was 0.5 to 1.6, and it predicted the changes between one laboratory's films no better than assuming none. In–Zn and In–Ga–Zn oxides read 0.45 to 0.75, and no oxide of Hf or Zr could be checked. Other temperatures are nearly unchecked, and the cold values can be much lower still, as Si₃N₄'s was at 100 K.", "at_300_k_w_per_m_k": 0.851, "along_x_y_and_z_at_300_k_w_per_m_k": [0.815, 0.865, 0.873], "by_temperature_w_per_m_k": {"100 K": 0.426, "150 K": 0.59, "200 K": 0.709, "250 K": 0.792, "300 K": 0.851, "400 K": 0.923, "500 K": 0.963, "600 K": 0.986}}, "dielectric_response": {"method": "Perturbation theory in r²SCAN+rVV10 by our DFT code, on a shifted 2×2×2 mesh, with the ions' part from the harmonic modes at Γ. One soft mode can dominate that part in a cell.", "known_error": "These weren't themselves checked against measurements. In 356 oxide cells both constants were a median 2% above those of a method in VASP, whose static constant erred by about 25% against measured oxides. That one was 1.6 to 1.8 times too high for five of nine films with much La or Zr, and only 0.4 to 0.6 of the four highest measured constants, those of Nb₂O₅, SrTa₂O₆, LaLuO₃ and a bismuth borate.", "electronic_dielectric_constant": 4.15, "static_dielectric_constant": 14.4, "mean_born_charges_e": {"Al": 2.95, "In": 3.36, "O": -2.07, "Sn": 4.1}}, "run_times": ["r²SCAN+rVV10 relaxation, perturbation theory with a field and Allen–Feldman sums in our DFT code (103 atoms): 746 s on 16 vCPUs (AMD EPYC)."]}